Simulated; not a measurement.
{"formula": "Rb3Na2PbF9", "space_group": "P-3m1", "property": "band gap", "method": {"name": "HSE06, without phonons or spin–orbit coupling, but for the values that name the coupling", "program": "dft", "known_error": "In our tests on 150 semiconductors to which it gave 1 to 4 eV, HSE06 missed the measured gap by 0.3 eV on average, and was up to about 1 eV too narrow in ionic ones."}, "notes": ["The change that spin–orbit coupling makes to the gap is from HSE06 made self-consistent with it."], "structure": {"cell": {"a": 6.179, "c": 7.801}, "sites": [["Rb", "1a", 0, 0, 0], ["Rb", "2d", "1/3", "2/3", 0.2649], ["Na", "2d", "1/3", "2/3", 0.8402], ["Pb", "1b", 0, 0, 0.5], ["F", "3e", 0.5, 0, 0], ["F", "6i", 0.1575, 0.8425, 0.6549]], "relaxed_in": "r²SCAN", "starting_structure": "a calculated one from the Alexandria database"}, "values": {"band_gap_eV": 3.43, "gap_type": "direct", "valence_top_at": "Γ", "conduction_bottom_at": "Γ", "least_direct_gap_eV": 3.43, "band_gap_with_spin_orbit_eV": 3.44, "least_direct_gap_with_spin_orbit_eV": 3.44}, "ground_state": {"method": "r²SCAN", "program": "dft", "energy_above_hull_meV_per_atom": 25, "band_gap_eV": 2.06, "band_gap_with_spin_orbit_eV": 2.07, "magnetic_order": "none"}, "notes_on_the_results": {"notes": ["The valence bands are as high at A, to within 0.01 eV."]}, "run_times": {"this_property": ["HSE06 single point with band energies (15 atoms, 36 k-points, bands at 3 k-points): 23 s on 16 vCPUs (Intel Xeon).", "HSE06 single point (15 atoms, 18 k-points): 12 s on 16 vCPUs (Intel Xeon).", "HSE06+SOC single point (15 atoms, 18 k-points): 25 s on 16 vCPUs (AMD EPYC).", "Together these used 16 vCPU-minutes."]}}